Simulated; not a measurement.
{"formula": "InIrSe3", "space_group": "R-3", "property": "Seebeck coefficient against doping and temperature", "of": {"carriers": "holes"}, "method": {"name": "Boltzmann equation at a constant relaxation time, on r²SCAN's bands with spin–orbit coupling and without rVV10", "program": "The DFT code and BoltzTraP2 26.3.1", "known_error": "In our tests on 18 doped crystals with gaps under 1 eV in r²SCAN, it missed 76 measured coefficients by 24 μV/K in the median, and nine in ten by under 100."}, "notes": ["BoltzTraP2 interpolated the bands from 247 k-points that symmetry leaves distinct, and misses further points near the edges by about 1 meV.", "The undoped values hang on the gap, and the coefficient above all on the assumption that electrons and holes have the same relaxation time. At 300 K they hold only for a perfect crystal, since a real one's defects can outnumber so few carriers.", "Each mass is that of one parabolic band with as many holes and the same conductivity or Seebeck coefficient. Those are of the holes alone, and count the undoped crystal's own among them.", "The values without an axis are for grains of all orientations side by side.", "While one sign of carrier conducts, the coefficient depends on how the relaxation time changes with energy, and not on its length. The second set of values has scattering in proportion to the density of states, which in doped crystals missed measurements by more, nearly always falling short, and sometimes had the wrong sign.", "The highest power factor is sought among the dopings of 10¹⁷ to 10²¹ per cm³ that give the coefficient the carriers' own sign, and leave the Fermi level within 0.5 eV of the gap.", "Doping only moves the Fermi level in the static crystal's bands, which is crude at 10²¹ per cm³. Phonon drag and polarons are left out, and whether the crystal can be so doped or so heated isn't calculated."], "caution": "Some of these results are doubtful; see the notes after them.", "values": {"net_doping_per_cm3": [1e+18, 1e+19, 1e+20, 1e+21], "seebeck_coefficient_microvolt_per_K": {"300 K": [657, 503, 307, 121], "600 K": [-140, 134, 352, 163], "900 K": [-118, -86, 225, 183]}, "seebeck_coefficient_with_scattering_by_density_of_states_microvolt_per_K": {"300 K": [-504, 357, 256, 93], "600 K": [-188, -262, -200, 134], "900 K": [-112, -127, -214, -3]}, "seebeck_coefficient_by_axis_microvolt_per_K": {"a": {"300 K": [664, 504, 307, 120], "600 K": [-102, 190, 353, 162], "900 K": [-52, -15, 265, 181]}, "c": {"300 K": [620, 502, 307, 127], "600 K": [-218, -30, 345, 166], "900 K": [-219, -206, 89, 188]}}, "conductivity_over_relaxation_time_1e18_per_ohm_m_s": {"300 K": [0.02, 0.2, 1.9, 17], "600 K": [0.43, 0.31, 1.5, 14], "900 K": [1.6, 1.4, 1.6, 11]}, "conductivity_over_relaxation_time_by_axis_1e18_per_ohm_m_s": {"a": {"300 K": [0.025, 0.24, 2.4, 22], "600 K": [0.44, 0.35, 1.9, 17], "900 K": [1.5, 1.4, 1.8, 13]}, "c": {"300 K": [0.011, 0.1, 0.99, 8.8], "600 K": [0.42, 0.24, 0.8, 7.1], "900 K": [1.9, 1.6, 1.1, 5.8]}}, "undoped_seebeck_coefficient_microvolt_per_K": {"300 K": -336, "600 K": -157, "900 K": -121}, "undoped_seebeck_coefficient_with_scattering_by_density_of_states_microvolt_per_K": {"300 K": -420, "600 K": -177, "900 K": -110}, "undoped_seebeck_coefficient_by_axis_microvolt_per_K": {"a": {"300 K": -306, "600 K": -124, "900 K": -56}, "c": {"300 K": -405, "600 K": -223, "900 K": -220}}, "undoped_conductivity_over_relaxation_time_1e18_per_ohm_m_s": {"300 K": 0.012, "600 K": 0.48, "900 K": 1.6}, "undoped_conductivity_over_relaxation_time_by_axis_1e18_per_ohm_m_s": {"a": {"300 K": 0.012, "600 K": 0.48, "900 K": 1.5}, "c": {"300 K": 0.01, "600 K": 0.47, "900 K": 1.9}}, "undoped_carriers_of_each_sign_per_cm3": {"300 K": 5.9e+16, "600 K": 3.3e+18, "900 K": 1.9e+19}, "fermi_level_below_the_valence_band_top_eV": {"300 K": [-0.15, -0.09, -0.03, 0.05], "600 K": [-0.28, -0.23, -0.11, 0.02], "900 K": [-0.34, -0.32, -0.21, -0.02]}, "conductivity_mass_in_electron_masses": {"300 K": [1.4, 1.4, 1.5, 1.6], "600 K": [1.9, 1.9, 1.9, 2.1], "900 K": [2.4, 2.4, 2.4, 2.6]}, "seebeck_mass_in_electron_masses": {"300 K": [5.0, 5.0, 5.0, 4.6], "600 K": [3.9, 3.9, 3.9, 3.4], "900 K": [3.1, 3.1, 3.1, 2.8]}, "highest_power_factor_over_relaxation_time_1e10_W_per_m_K2_s": {"300 K": 28, "600 K": 37, "900 K": 36}, "doping_at_that_power_factor_per_cm3": {"300 K": 5e+20, "600 K": 7e+20, "900 K": 9e+20}, "seebeck_coefficient_at_that_power_factor_microvolt_per_K": {"300 K": 169, "600 K": 190, "900 K": 189}, "gap_of_these_bands_eV": 0.3}, "structure": {"cell": {"a": 6.573, "c": 19.561}, "sites": [["In", "3a", 0, 0, 0], ["In", "3b", 0, 0, 0.5], ["Ir", "6c", 0, 0, 0.1743], ["Se", "18f", 0.0161, 0.3159, 0.9021]], "relaxed_in": "r²SCAN+rVV10", "starting_structure": "a calculated one from the Alexandria database"}, "ground_state": {"method": "r²SCAN+rVV10", "program": "dft", "energy_above_hull_meV_per_atom": 63, "magnetic_order": "none"}, "notes_on_the_results": {"notes": ["The undoped crystal's own electrons and holes change the coefficient by 10 μV/K or more up to 10¹⁸ per cm³ at 300 K, up to 10²⁰ at 600 K and up to 10²⁰ at 900 K, and the second set's often at heavier doping and lower temperature too. Those values, of which some even have their sign reversed, hang on the gap, and on giving electrons and holes the same relaxation time. r²SCAN usually makes a gap too narrow. HSE06 gives these bands a gap of 0.73 eV.", "The bands have a gap of 0.30 eV, against a gap of 0.33 eV without spin–orbit coupling.", "Within 0.3 eV of their top, the valence bands have maxima at a point near k = (0.46, −0.06, 1.01) (6 valleys), at the zone-boundary point k = (0, 0.5, 1) (3 valleys, 0.25 eV lower) and at a point near k = (0.25, −0.13, 1.21) (6 valleys, 0.29 eV lower). Here k is in the reciprocal axes of the conventional cell. Valleys with a barrier of under 15 meV between them count as one.", "The remaining notes are on the crystal's structure and ground state.", "In r²SCAN+rVV10, a gap as narrow as this crystal's is often half the real one, or less."]}, "run_times": {"this_property": ["r²SCAN single point, 2 runs (10 atoms): 8 s (50 k-points) and 17 s (196 k-points) on 4 vCPUs (AMD EPYC).", "r²SCAN single point with band energies (10 atoms, 100 k-points, bands at 91 k-points): 11 s on 16 vCPUs (AMD EPYC).", "r²SCAN single point with band energies, 3 runs (10 atoms, 100 k-points): from 12 s (bands at 15 k-points) to 15 s (bands at 27 k-points) on 4 vCPUs (AMD EPYC), summing to 40 s.", "r²SCAN+SOC single point with band energies, 4 runs (10 atoms, 98 k-points): from 15 s (bands at 3 k-points) to 2.4 min (bands at 234 k-points) on 16 vCPUs (Intel Xeon), summing to 3.5 min.", "BoltzTraP2, band interpolation and Boltzmann transport (10 atoms, 7 bands, 247 irreducible k-points): 12 s on 4 vCPUs (AMD EPYC).", "BoltzTraP2, band interpolation and search for valleys (10 atoms, 7 bands, 247 irreducible k-points): 9 s on 4 vCPUs (AMD EPYC).", "Together these used 64 vCPU-minutes."]}}